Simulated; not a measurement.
{"formula": "ZrO2", "space_group": "P4_2/nmc", "property": "point defect", "of": {"defect": "Ni on Zr's site"}, "method": {"name": "DD-RSH-CAM supercell at one k-point, with the atoms relaxed from where r²SCAN left them after a search in PBEsol, and corrected for its size, with r²SCAN's changes of energy in a larger supercell of 144 atoms", "program": "VASP 6.6.1, with our DFT code for the band gap and the permittivities, and pydefect 0.10.1 for the correction", "known_error": "Only four levels of V to Ni in semiconductors were checked, which were 0.5 eV from measured ones on average and up to 1.2; those tests had no larger supercell and no relaxation in the hybrid. This method failed a later check on 3d metals on a host atom's site, though it would have passed without the cases in Ge. It missed 4 of 13 measured levels, and we allowed at most a fifth. With each missed one put at a band edge, it was off by 27% of the gap on average, and a guess of mid-gap by 28%. That leaves out 32 more, which it hadn't settled or hadn't been run for. Of the 8 in hosts other than Ge it missed 1, and was off by 19%, against that guess's 23%."}, "notes": ["Charges from +4 to −4 were calculated, in a supercell of 60 atoms whose images lie 9.6 Å apart. There, at one mean-value k-point, away from Γ, VASP relaxed 55 defect structures with PBEsol, and then, with r²SCAN, the best at each charge that the defect held. A relaxation stops, often at its first step in the second functional, once it is predicted to gain under 4 meV more in the first or 8 meV in the second, and that gain is counted. One that runs out of steps may have up to 50 meV left. The size correction (after Kumagai and Oba) uses a static permittivity of 18 to 75 by axis.", "Where Ni has a partly filled d or f shell, its levels are less sure, since its starting structures and spins come from semilocal functionals, and a hybrid too can misplace such a shell.", "The remaining notes are on the crystal's structure and ground state.", "The gap in r²SCAN is typically 20 to 30% too narrow, by our tests."], "caution": "Some of these results are doubtful; see the notes after them.", "structure": {"origin_choice": 2, "cell": {"a": 3.601, "c": 5.228}, "sites": [["Zr", "2a", 0.75, 0.25, 0.75], ["O", "4d", 0.25, 0.25, 0.0532]], "relaxed_in": "r²SCAN", "starting_structure": "a calculated one from the Materials Project"}, "values": {"host_band_gap_eV": 6.66, "stable_charges": null, "transition_levels": [{"charges": "+4/+3", "above_valence_band_eV": null, "below_conduction_band_eV": null}, {"charges": "+3/-1", "above_valence_band_eV": null, "below_conduction_band_eV": null}, {"charges": "-1/-2", "above_valence_band_eV": 2.0, "below_conduction_band_eV": 4.66}], "capture_of_a_carrier": {"charge_before": -1, "captures": "electron", "zero_phonon_line_eV": 4.66, "relaxation_energy_eV": 1.49, "mean_phonon_energy_meV": 67, "huang_rhys_factor": 22.2, "classical_barrier_to_nonradiative_capture_eV": 1.67, "emission_peak_if_radiative_eV": 3.16, "emission_width_at_300_K_eV": 0.8}}, "ground_state": {"method": "r²SCAN", "program": "our DFT code", "energy_above_hull_meV_per_atom": 27, "magnetic_order": "none"}, "notes_on_the_results": {"notes": ["VASP then relaxed the perfect cell and ten of the defect's structures in DD-RSH-CAM, on the same lattice. The perfect cell's atoms moved by up to 0.02 Å, which gained 0.04 eV, and the defect's structures were given the same moves beforehand. The valence-band top is the perfect cell's highest level, moved by r²SCAN's step from its k-point to the true top. The gap of 6.66 eV is DD-RSH-CAM's by our DFT code on r²SCAN's structure, plus the 0.04 eV by which relaxing widened it at the cell's k-point. DD-RSH-CAM's share of exact exchange falls from 100% at short range to 20% at long range, which is the inverse of the crystal's electronic permittivity, and is half way between at 0.3 Å. Where a band edge is made of d levels whose shell isn't full, DD-RSH-CAM's gap can be far too wide: by 1 to 3 eV in the monoxides from MnO to NiO (Liu et al., 2020, J. Phys.: Condens. Matter 32, 015502). In our tests it is 0.7 eV too wide in TiO₂, whose shell is empty, and in LiCoO₂, whose cobalt has no moment, it is 6.5 eV where HSE06 gives 4.2.", "With r²SCAN, VASP also relaxed the states that are stable or nearly so in a larger supercell, of 144 atoms whose images lie 12.7 Å apart, and corrected them likewise. That changed their energies by +0.51 eV at +4, +0.44 eV at +3, +0.04 eV at +2, −0.04 eV at +1, −0.01 eV at 0, +0.08 eV at −1, +0.10 eV at −2, +0.17 eV at −3 and +0.22 eV at −4. DD-RSH-CAM wasn't run in that cell, and its energies at those charges are given the same changes. A still larger cell might move a level by up to as much again, either way.", "As the Fermi level rises through the gap, the defect's charge seems to go from +4 to +3, then −1, then −2. (+4/+3) isn't settled, and came out 0.85 eV above the valence-band top and 5.80 eV below the conduction-band bottom. (+3/−1) isn't settled: at a charge of 0, a further hole may well be held like the one before it, but this method can't show by how much. Whatever that state's energy, the charges +1 and −1 cross 1.58 eV above the valence-band top and 5.07 eV below the conduction-band bottom, so the acceptor level is at least that deep. The charge of +3 may not be stable at all, since the state at a charge of 0 may lie lower. (−1/−2) lies 2.00 eV above the valence-band top and 4.66 eV below the conduction-band bottom.", "Counting from the valence-band top, the study from r²SCAN's energies, in HSE06's gap of 5.7 eV, has (+4/+3) at 0.61 eV; (+3/+2) at 1.24 eV; (+2/−1) at 1.52 eV; (−1/−2) at 2.32 eV; (−2/−3) at 4.84 eV; (−3/−4) at 5.20 eV. That puts (+4/+3) 5.10 eV, (+3/+2) 4.47 eV, (+2/−1) 4.18 eV, (−1/−2) 3.39 eV, (−2/−3) 0.87 eV and (−3/−4) 0.51 eV below HSE06's conduction-band bottom.", "At a charge of −2, with two unpaired electrons and 94% of the atoms' spin on one Ni, it has 6 O at 2.03 to 2.30 Å, where Zr had 8 O at 2.06 to 2.41 Å (of which 2 O are now 2.84 Å away). At a charge of −1, with three unpaired electrons and 79% of the atoms' spin on one Ni, it has 4 O at 1.90 Å, where Zr had 8 O at 2.06 to 2.41 Å (of which 4 O are now 2.65 Å away). At a charge of +3, with one unpaired electron and 55% of the atoms' spin on one Ni and one O, it has 6 O at 1.84 to 2.09 Å, where Zr had 8 O at 2.06 to 2.41 Å (of which 2 O are now 2.63 to 3.17 Å away), and lies 0.8 Å off the site, and 2 O atoms have moved 0.8 to 0.9 Å off their sites, and two O have formed a bond of 1.30 Å. At a charge of +4, it has 6 O at 1.76 to 1.98 Å, where Zr had 8 O at 2.06 to 2.41 Å (of which 2 O are now 2.71 Å away), and lies 0.8 Å off the site, and one O atom has moved 1.2 Å towards the defect's site, and two O have formed a bond of 1.39 Å.", "At a charge of −4 it can rearrange, but the best such structure that was found misses being stable by 0.61 eV where it comes nearest: it has 4 O at 1.82 to 2.44 Å, where Zr had 8 O at 2.06 to 2.41 Å (of which 4 O are now 3.17 to 3.47 Å away), and lies 1.2 Å off the site.", "The defect's own relaxation in DD-RSH-CAM gained 1.68 eV at +4, 1.18 eV at +3, 0.11 eV at +2, 1.63 eV at +1, 0.09 eV at 0, 0.02 eV at −1, 0.06 eV at −2, 0.15 eV at −3 and 0.19 eV at −4.", "At a charge of −1 the defect can capture an electron from the conduction-band bottom, which frees 4.66 eV. The atoms then move, by 4.0 amu^½ Å in mass-weighted distance, and give 1.49 eV to phonons, so the emission peaks at 3.16 eV. Of that relaxation, 0.40 eV is the correction for the cell's size, mostly for the ions' polarisation beyond it. The motion and its forces are only those within the cell. By the forces that set off that motion, the phonons' mean energy is 67 meV, and so the Huang–Rhys factor is 22. That makes the band 0.75 eV wide at half its height in the cold, and 0.80 eV at 300 K. The two states' parabolas cross 1.7 eV up, which is the classical barrier to capture without light. Any error in DD-RSH-CAM's gap passes into these energies. Stiff modes rule the phonons' mean energy, so the Huang–Rhys factor is a lower bound. This isn't the light of a transition within Ni's own d or f shells, which wasn't calculated. This hybrid's light wasn't checked against measurement.", "These further numbers aren't settled. By DD-RSH-CAM's own states, at +4, +3, +2, +1, 0, −1, −2, −3 and −4, (0/−1) lies 0.38 eV inside the valence band, and (+3/−1) lies 1.78 eV above the valence-band top.", "No charge more positive than +4 was calculated, though it may reach one, so a level may be missing. Only the nearest neighbours are listed, so longer bonds may be left out.", "In r²SCAN another spin lay about as low at a charge of +4. The hybrid may not have been run with that spin, so such a charge may be more stable than it seems here.", "This defect has no settled list of stable charges in HSE06 or DD-RSH-CAM, so the functionals aren't compared on those, or on whether it has donor or acceptor levels. The one level that can be compared is (−1/−2): r²SCAN and DD-RSH-CAM put it 41% and 30% of the way up their gaps, and differ by 11% of the gap. Levels that aren't settled in HSE06 or DD-RSH-CAM are left out of this comparison, and the functionals may differ more on those. These results aren't independent: each hybrid starts from r²SCAN's structures and spins and tries no other charge, and r²SCAN takes HSE06's band edges.", "Across a series of dopants on Zr's site in this crystal, r²SCAN, HSE06 and DD-RSH-CAM mostly agree on the trend of the levels that all three give as values. Among 11 dopants, 37 pairs of those levels have the same charges and lie at least 5% of the gap apart in some functional, and all three put 35 of these pairs in the same order. That leaves out any level that one of them doesn't settle, on which they may agree less. On whether a dopant can turn positive, negative, both or neither anywhere in the gap, they agree for 9 of the 9 whose stable charges all three give.", "The remaining notes are on the crystal's structure and ground state.", "The crystal lies 27 meV per atom above another structure of this formula, a measured one (COD 2300296) in space group P2_1/c."]}, "run_times": {"this_property": ["Our DFT code, r²SCAN DFPT permittivity and Born charges with their ground state (6 atoms, 150 k-points, further k-points of its own for the field's response): 7 s on 4 vCPUs (AMD EPYC).", "Our DFT code, RPA@r²SCAN dielectric matrix at one q-point with its ground state (6 atoms, 8 k-points, 609 empty bands, 150 eV screening cutoff): 5 s on 4 vCPUs (AMD EPYC).", "Our DFT code, DD-RSH-CAM single point (6 atoms, 72 k-points): 10 s on 16 vCPUs (AMD EPYC).", "Our DFT code, DD-RSH-CAM's screened stand-in single point with band energies (6 atoms, 72 k-points, bands at 4 k-points): 15 s on 16 vCPUs (AMD EPYC).", "Our DFT code, r²SCAN single point (6 atoms, 150 k-points): 6 s on 4 vCPUs (Intel Xeon).", "Our DFT code, HSE06 single point with band energies (6 atoms, 72 k-points, bands at 4 k-points): 11 s on 16 vCPUs (AMD EPYC).", "Our DFT code, r²SCAN single point with band energies (6 atoms, 256 k-points, bands at 4 k-points): 9 s on 4 vCPUs (Intel Xeon).", "Our DFT code, r²SCAN DFPT Γ-point phonons, permittivity and Born charges with their ground state (6 atoms, 150 k-points, further k-points of its own for the field's response): 19 s on 4 vCPUs (AMD EPYC).", "pydefect, finite-size charge corrections, 89 runs: 1 to 5 s each on 4 vCPUs, summing to 3.5 min.", "Its runs, timed or not, include those on the perfect crystal, and the semilocal search for the defect's structures."]}}